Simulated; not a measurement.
{"formula": "Cr3C2", "space_group": "Pnma", "property": "magnetic ground state among collinear orders", "method": {"name": "r²SCAN", "program": "dft", "known_error": "On metals of V to Ni other than oxides and halides in our tests, it told rightly whether a magnet has a net moment or is an antiferromagnet in 82 of 96, made strong magnets' net moments 14% too large on average, and gave moments to 13 of 22 that have no magnetic order."}, "notes": ["The moments are spins alone, and a site's is that within a sphere whose radius is about 0.4 of its atom's shortest bond.", "A label such as Cr1 counts that element's sites, in the structure's order.", "r²SCAN can give a metal moments that are too large, or that the real one lacks, and can choose the wrong order."], "caution": "Some of these results are doubtful; see the notes after them.", "values": {"magnetic_order": "antiferromagnetic", "kind_of_order_is_decided_in_this_method": true, "net_moment_μB_per_formula_unit": 0.0, "site_moments_μB": {"Cr1": [1.64, -1.64], "Cr2": [0.7, -0.7], "Cr3": [0.86, -0.86], "C1": [0.08, -0.08], "C2": [0.08, -0.08]}, "list_of_orders": [{"order": "the ground state's order (spins opposed in none of the Cr2–Cr3 pairs at 2.56 Å, all of the Cr3–Cr3 pairs at 2.59 Å and all of the Cr1–Cr3 pairs at 2.60 Å)", "energy_meV_per_magnetic_atom": -72}, {"order": "spins opposed in all of the Cr2–Cr3 pairs at 2.56 Å, all of the Cr3–Cr3 pairs at 2.59 Å and all of the Cr1–Cr3 pairs at 2.60 Å", "energy_meV_per_magnetic_atom": -48}, {"order": "spins opposed in none of the Cr2–Cr3 pairs at 2.56 Å, none of the Cr3–Cr3 pairs at 2.59 Å and all of the Cr1–Cr3 pairs at 2.60 Å (0.4 to 1.2 μB on Cr)", "energy_meV_per_magnetic_atom": -22}, {"order": "no moments", "energy_meV_per_magnetic_atom": 0}]}, "structure": {"cell": {"a": 5.543, "b": 2.795, "c": 11.504}, "sites": [["Cr", "4c", 0.0233, 0.25, 0.0971], ["Cr", "4c", 0.181, 0.25, 0.7269], ["Cr", "4c", 0.3674, 0.25, 0.9303], ["C", "4c", 0.0982, 0.25, 0.294], ["C", "4c", 0.2338, 0.25, 0.5461]], "relaxed_in": "r²SCAN", "starting_structure": "a measured one from the Crystallography Open Database"}, "ground_state": {"method": "r²SCAN", "program": "dft", "energy_above_hull_meV_per_atom": 0}, "notes_on_the_results": {"notes": ["By their coarse meshes of k-points, the list's energies can be several meV off.", "Learned potentials relaxed some other structures of this formula and put them higher, and DFT didn't calculate them, so one may still be lower.", "Spins are parallel out to 2.56 Å, and opposed in all of the Cr3–Cr3 pairs at 2.59 Å and in all of the Cr1–Cr3 pairs at 2.60 Å. The spins form alternating (010) layers, 1.4 Å apart.", "This is the lowest state found from 76 collinear starts. The list's distances and energies, per Cr, are from rougher runs with fewer k-points, on one structure close to the final one. With the two compared states relaxed and with the full k-points, this state lies 50 meV per Cr below the state without moments. The list leaves out further states, from +0.4 up."]}}